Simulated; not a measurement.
{"formula": "RbAgB2Br8", "space_group": "R-3", "property": "Bader charges", "method": {"name": "r²SCAN+rVV10, with Bader's analysis of the density", "program": "our DFT code", "known_error": "In our tests on over 100 crystals, our DFT code's and VASP's mean charges of an element differed by 0.01 e in the median, and by about 0.3 e at most, in perchlorates, where our DFT code's match a calculation with all the electrons."}, "notes": ["A Bader charge is not an oxidation state: in a salt it's usually smaller, and in an alloy it also counts how the atoms share the space.", "Our own script averages the atoms' charges, and gives any maximum of the density on a bond between two like atoms of a non-metal or metalloid to those atoms.", "The remaining notes are on the crystal's structure and ground state.", "r²SCAN+rVV10 puts Cu's and Ag's filled d levels too high, so such a compound's gap is typically 1 to 2 eV too narrow, and can close."], "values": {"mean_charges_e": {"Rb": 0.86, "Ag": 0.56, "B": 1.5, "Br": -0.55}, "mean_basin_volumes_Å3": {"Rb": 27.9, "Ag": 20.5, "B": 4.5, "Br": 33.5}}, "structure": {"cell": {"a": 6.373, "c": 27.741}, "sites": [["Rb", "3a", 0, 0, 0], ["Ag", "3b", 0, 0, 0.5], ["B", "6c", 0, 0, 0.2518], ["Br", "6c", 0, 0, 0.3244], ["Br", "18f", 0.0181, 0.3103, 0.772]], "relaxed_in": "r²SCAN+rVV10", "starting_structure": "a calculated one from the Alexandria database"}, "ground_state": {"method": "r²SCAN+rVV10", "program": "our DFT code", "energy_above_hull_meV_per_atom": 7, "magnetic_order": "none"}, "run_times": {"this_property": ["Our DFT code, r²SCAN+rVV10 single point with Bader charges (12 atoms, 196 k-points): 11 s on 16 vCPUs (Intel Xeon)."]}}